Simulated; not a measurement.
{"step": "cyclo[C(CH2CH3)(SiCl3)CHCHCHCH]* → (EtCp)* + SiCl3*", "abbreviations": {"EtCp": "ethylcyclopentadienyl, C7H9"}, "face": "NiSi(010)", "about": "Part of a network of reactions for the thermal atomic layer deposition of NiSi on itself. The slab was cut from the crystal at rev-vdW-DF2's lattice (a = 5.156, b = 3.364, c = 5.600 Å), and is 6.7 Å thick, with its lowest 40% of atoms held and Ni and Si outermost. In rev-vdW-DF2 its surface energy is 16% above that of the lowest face that was tried, (111), at chemical potentials midway between those of the film's equilibria with its two neighbouring solids. In rev-vdW-DF2's tests of this slab with Cl, CO and an adatom, a finer k-mesh than the energies' moved an energy of adsorption by up to 0.01 eV (0.9%), a wider cell (where the site was the same) by 0.05 eV (3.9%), and more held layers by 0.03 eV (2.3%), where the percentages are of those energies' mean size. Large adsorbates in the wide cell also shift the top atoms sideways, by up to 0.5 Å, which those tests don't cover. ", "method": "Plane-wave PAW DFT in our DFT code. rev-vdW-DF2 made the structures and vibrations, from starts that learned potentials proposed, and r²SCAN+rVV10, optB88-vdW and RPBE are single points on those structures. optB88-vdW is close kin to rev-vdW-DF2, so their agreement shows little, and RPBE has no dispersion, so it binds large fragments too weakly. A star marks what is adsorbed. Each fragment is alone in its cell on a clean face, where a film that grows is crowded and rough. Energies are electronic, with no zero-point energy unless they say so. The slab is Ni60Si60, with its lowest 48 atoms held, in a cell of 1.73 nm² by 27.5 Å, with a dipole correction. Its k-mesh is 2×2 shifted for structures and 3×3 shifted for energies, which are extrapolated from a Gaussian smearing of 0.2 eV. Each energy had a search for lower electronic states. rev-vdW-DF2's also tested for a magnet, and the other methods have spin only where it found one. Wavenumbers are with the slab held still, so by the reduced mass the stretch of a bond to one of its atoms is too low, by up to about half where that atom is much the lighter. Reactants and products are each at their lowest found, and apart, from runs that aren't among those timed here. For a metal complex that any cycle doses, a whole silane, H2, O2, O3 and N2O, that is only among the forms in which it lands from the gas. Free molecules and solids were relaxed in rev-vdW-DF2 too, in cells and meshes of their own, and each method has one cutoff for them and the slab. Atoms count as bonded within 1.22 times the sum of their covalent radii plus 0.1 Å, and hollows of different stacking aren't told apart.", "search": "The learned potential PET-MAD began 18 scans and 40 guesses with the bonds half made, and refined the lowest, which it also tried at 24 other places. Another learned potential climbed from 32 copies of the lowest tops. DFT tried 1 of the lowest paths, and a lower one may exist. Moves between sites and conformers are taken to be faster than the step. One calculator jumped between all these structures, which is the likely cause of any warning on its trajectory's energy.", "known_errors": ["Against 15 barriers of small molecules on Ru, Rh, Ir and NiAl, derived from measurements (three are those of functionals that match molecular beams, one of them RPBE), the mean absolute error was 0.41 eV (46% of the mean size) in rev-vdW-DF2, 0.50 (55%) in r²SCAN+rVV10, 0.35 (39%) in optB88-vdW and 0.16 (18%) in RPBE. On average rev-vdW-DF2 put the 7 from the gas 0.56 eV (77%) too low, the 5 splittings on the surface 0.29 eV (31%) too low and the 3 recombinations 0.28 eV (22%) too high. In rev-vdW-DF2, 29 differences between them of over 0.2 eV (0.87 on average) were 58% off, and 86% had the right sign. So rev-vdW-DF2 missed our pass mark (0.2 eV and 25%, with differences under 50% off and 85% right in sign). RPBE met it. Trends between faces are barely tested. No measured case had a halogen, a precursor or a large ligand, or was on Mo or a silicide.", "A random 162 steps were searched again on PET-MAD alone, about three times as hard and from another seed. In rev-vdW-DF2 its top was over 0.1 eV lower (about 14% of a typical barrier) in 24, and that much higher in 11. Only 10 of the lower ones were converged saddles that lead to the products, and those were at most 0.5 eV lower.", "As a test of the program alone, VASP made r²SCAN+rVV10 single points on the same structures for 1099 steps of smaller fragments without spin. Its barriers differed from our DFT code's by a mean 0.004 eV (0.6% of their mean size), and by at most 0.03."], "outcome": "The top is a saddle that was converged on DFT's forces, with a negative curvature along its mode. DFT relaxations from its two sides gave the structures before and after it. Those could stop at 0.05 eV/Å, so either may be a shelf and no true minimum.", "top_above_the_reactants_eV": {"rev-vdW-DF2": 1.87, "r²SCAN+rVV10": 2.22, "optB88-vdW": 1.78, "RPBE": 1.98, "range": "0.44 eV, 22% of their mean size (0.44 eV without RPBE)"}, "top_above_the_free_molecule_eV": {"rev-vdW-DF2": -0.26, "r²SCAN+rVV10": -0.27, "optB88-vdW": -0.33, "RPBE": 1.55, "range": "1.88 eV, 312% of their mean size (0.07 eV without RPBE)", "signs": "differ, but only by RPBE's"}, "reaction_energy_eV": {"rev-vdW-DF2": -0.8, "r²SCAN+rVV10": -0.96, "optB88-vdW": -0.77, "RPBE": -0.58, "range": "0.38 eV, 49% of their mean size (0.19 eV without RPBE)", "signs": "agree"}, "rates": {"about": "By transition-state theory, at kT/h over the highest in free energy of the top and the two sides, with no tunnelling, diffusion or count of equivalent paths. Where two fragments meet, a constant is per site, and is to be multiplied by both coverages. The adsorbate's atoms vibrate harmonically on a rigid slab, with imaginary modes and those under 50 cm⁻¹ raised to that, which understates the entropy of what is loosely bound.", "°C": [200, 300, 400], "forward": {"rev-vdW-DF2_zero_point_change_to_the_top_eV": -0.12, "rev-vdW-DF2_prefactor_over_the_top_at_300_°C_per_s": "2.2e+14", "log10_rate_constant_per_s": {"rev-vdW-DF2": [-4.5, -1.1, 1.3], "r²SCAN+rVV10": [-8.2, -4.1, -1.3], "optB88-vdW": [-3.4, -0.2, 2.0], "RPBE": [-5.6, -2.0, 0.5], "range": [4.8, 3.9, 3.3], "range_without_RPBE": [4.8, 3.9, 3.3]}}, "backward": {"rev-vdW-DF2_zero_point_change_to_the_top_eV": -0.08, "rev-vdW-DF2_prefactor_over_the_top_at_300_°C_per_s": "9.1e+13", "log10_rate_constant_per_s": {"rev-vdW-DF2": [-13.8, -8.9, -5.4], "r²SCAN+rVV10": [-19.2, -13.3, -9.2], "optB88-vdW": [-12.4, -7.7, -4.4], "RPBE": [-12.5, -7.8, -4.5], "range": [6.8, 5.6, 4.8], "range_without_RPBE": [6.8, 5.6, 4.8]}}, "from_the_gas": {"about": "Of an ideal gas that is trapped at every collision, and then either leaves or takes this step, on 15 sites a nm².", "collisions_per_site_and_s_at_10_Pa": [5400.0, 4900.0, 4500.0], "log10_chance_per_collision": {"rev-vdW-DF2": [-2.2, -2.7, -3.0], "r²SCAN+rVV10": [-2.1, -2.6, -2.9], "optB88-vdW": [-1.5, -2.1, -2.4], "RPBE": [-21.5, -18.6, -16.5], "range": [20.0, 16.5, 14.1], "range_without_RPBE": [0.7, 0.6, 0.6]}}}, "in_rev-vdW-DF2": {"apart": {"cyclo[C(CH2CH3)(SiCl3)CHCHCHCH]*": "C to 1 Si (×2); C to 1 Ni (×2)", "(EtCp)*": "C to 1 Si (×3); C to 1 Ni (×2)", "SiCl3*": "Si to 1 Si; Cl to 1 Ni"}, "along_the_path": {"before": {"eV_against_the_top_on_the_structures_mesh": -1.54, "parting_C8–Si9_Å": 1.88, "bonded": "Cl to 1 Ni; C to 1 Si (×2)"}, "top": {"eV_against_the_top_on_the_structures_mesh": 0.0, "parting_C8–Si9_Å": 3.17, "bonded": "Cl to 1 Ni (×2); C to 1 Si (×2)"}, "after": {"eV_against_the_top_on_the_structures_mesh": 0.0, "parting_C8–Si9_Å": 3.25, "bonded": "Cl to 1 Ni (×2); C to 1 Si (×2)"}}, "at_the_top": {"bonds_to_the_slab_Å": {"Cl11–Ni(s)": [2.46], "Cl12–Ni(s)": [2.37], "C13–Si(s)": [2.01], "C15–Si(s)": [1.97]}, "own_bonds_Å": {"C1–C5": 1.54, "C5–C8": 1.49, "Si9–Cl10": 2.12, "Si9–Cl11": 2.27, "Si9–Cl12": 2.29, "C8–C13": 1.46, "C13–C15": 1.53, "C15–C17": 1.45, "C8–C19": 1.42, "C17–C19": 1.38}, "bader_charge_e": -1.39, "bader_charges_e": {"C1": 0.02, "C5": 0.05, "C8": -0.0, "Si9": 1.44, "Cl10": -0.73, "Cl11": -0.67, "Cl12": -0.65, "C13": -0.56, "C15": -0.56, "C17": -0.01, "C19": -0.01}, "work_function_eV": {"clean": 5.02, "with_it": 4.72}, "d_band_centre_of_the_bonded_atoms_when_clean_eV": -1.77, "largest_move_of_a_slab_atom_Å": 0.26, "wavenumbers_cm-1": "25i 32 46 49 63 78 84 94 114 118 144 156 168 186 198 221 243 283 292 321 370 382 455 580 599 639 768 782 793 855 893 917 923 956 957 1002 1027 1045 1077 1111 1186 1198 1248 1277 1297 1356 1415 1422 1437 1445 1454 2452 2639 2930 2942 2983 3003 3025 3099 3117", "structure_Å": "C1 0.00 0.00 3.69; H2 -0.22 0.49 2.73; H3 -0.91 -0.52 4.01; H4 0.24 0.78 4.42; C5 1.16 -1.01 3.53; H6 1.35 -1.49 4.51; H7 0.87 -1.81 2.83; C8 2.39 -0.32 3.05; Si9 4.18 -2.87 3.62; Cl10 4.54 -4.44 5.02; Cl11 5.89 -3.32 2.20; Cl12 2.58 -3.94 2.38; C13 2.76 -0.18 1.64; H14 1.80 0.18 1.14; C15 3.85 0.90 1.62; H16 4.84 0.52 1.28; C17 3.97 1.34 3.00; H18 4.70 2.08 3.33; C19 3.13 0.62 3.82; H20 3.02 0.74 4.89; Ni(s) 5.41 -2.20 0.06; Ni(s) 3.20 -3.73 0.10; Si(s) 3.20 -1.41 0.13; Si(s) 3.40 1.95 0.01"}}, "notes": ["cyclo[C(CH2CH3)(SiCl3)CHCHCHCH]* is taken as it lands from the gas, with no full bond from its Si to the slab. A form with one may be much lower, and may be the one in which it lands on another face.", "Whatever has over nine atoms other than H is in a wider cell than the rest. Each energy is taken against its own cell's clean slab."], "run_times": ["a search for a fragment's poses with the learned potential PET-MAD (140 atoms): 1,413 s on 16 vCPUs (AMD EPYC).", "a search for a step's saddles with the learned potential PET-MAD (140 atoms): 3,694 s on 16 vCPUs (AMD EPYC).", "rev-vdW-DF2 search for a saddle and its ends in our DFT code, with the learned potential PET-MAD choosing the steps, 2 runs (140 atoms): 916 to 4,238 s each on 16 vCPUs (AMD EPYC, Intel Xeon).", "rev-vdW-DF2 relaxation of a slab in our DFT code (120 atoms): 128 s on 16 vCPUs (Intel Xeon).", "rev-vdW-DF2 single point on a slab in our DFT code, with a search for lower electronic states, 3 runs (120 to 140 atoms): 47 to 2,034 s each on 16 vCPUs (AMD EPYC, Intel Xeon).", "r²SCAN+rVV10 single point on a slab in our DFT code, with a search for lower electronic states, 2 runs (120 to 140 atoms): 619 to 1,125 s each on 16 vCPUs (AMD EPYC, Intel Xeon).", "optB88-vdW single point on a slab in our DFT code, with a search for lower electronic states, 2 runs (120 to 140 atoms): 124 to 249 s each on 16 vCPUs (AMD EPYC, Intel Xeon).", "RPBE single point on a slab in our DFT code, with a search for lower electronic states, 2 runs (120 to 140 atoms): 61 to 195 s each on 16 vCPUs (AMD EPYC, Intel Xeon).", "searches for saddles and their ends with a learned potential, and not DFT (140 atoms): 40 s on one shared H100.", "rev-vdW-DF2 force constants of an adsorbate by finite differences in our DFT code, 4 runs (140 atoms): 994 to 1,575 s each on 16 vCPUs (AMD EPYC, Intel Xeon)."]}